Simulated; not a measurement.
{"material": "amorphous SiO₂/largely crystalline HfO₂ with an oxide layer of 75% Mo and 25% Pa", "family": "dipole layers between amorphous silica and largely crystalline hafnia", "design": {"dopant": "Pa", "codopant": "Mo", "share": 75}, "added_cations_1e14_per_cm2": {"Mo": 5.44, "Pa": 1.81}, "method": "Learned potentials made this structure. NEP89 quenched the two films, and PET-MAD relaxed them, and then, with every mass set to 25 u, melted the middle of the stack at 5000 K, held it at 3200 K for 4.5 ps, cooled it to 1400 K in 9 ps and then to 100 K, and relaxed it. r²SCAN at 500 eV (PAW, Γ point, dipole correction) then relaxed it for up to 12 steps, towards 0.12 eV/Å. Atoms tagged 0 stayed where the potentials put them, and those tagged 2 moved as one body. The undoped stacks' and crystalline oxides' values were calculated beforehand in the DFT code, with the same PAW files. A threshold shift is the vacuum step of a blank, which is the same stack with a layer of HfO₂, less this stack's.", "check_against_measurements": "This method missed its check: for six elements, differences between mean shifts were 0.32 V off, where 0.25 was allowed and predicting no change gives 0.44. That supports a large change's direction, and not its size. The other quantities are unchecked. No measured shift was compared for Mo. No measured shift was compared for Pa.", "limits": "There is no silicon channel, gate metal or fixed charge, and the layer was put at the interface by hand. The potentials have no explicit long-range electrostatics. PET-MAD's energies favour large dipoles more than r²SCAN's do, so it probably exaggerates differences between layers. The slab's free faces can set its gap. The melt's height is fixed by an assumed volume for each oxide, which the added thickness mostly repeats.", "note": "This is one small glass. Its step scatters from glass to glass by 0.6 to 1.2 V, depending on the layer, so only the mean of many is a prediction. A state's shares are as the DFT code divides it among the atoms, and another division would give other shares.", "zero_of_the_shifts": "The blank only adds HfO₂ to HfO₂, which should shift nothing, yet its vacuum step lies 0.26 ± 0.05 V from that of the stack with no layer, for an unknown cause. So the zero of these shifts is unsure by about that much, and those from the blank were mostly more negative than the measured ones. This layer's mean shift is negative from the blank and positive from the stack with no layer, so the calculation doesn't show which way it moves a threshold.", "threshold_shift_of_all_cells_V": {"mean": -0.238, "standard_error": 0.08, "cells": 124, "mean_from_the_stack_with_no_layer": 0.026}, "r2SCAN": {"vacuum_step_hafnia_less_silica_eV": -2.105, "slab_gap_eV": 0.678, "highest_filled_state_shares": {"O": 0.94, "Si": 0.06, "Hf": 0.0, "Mo": 0.0, "Pa": 0.0}, "lowest_empty_state_shares": {"O": 0.37, "Si": 0.0, "Hf": 0.05, "Mo": 0.58, "Pa": 0.0}, "threshold_shift_V": 0.96, "largest_force_left_eV_per_angstrom": 0.771, "dopants": {"Mo": {"effective_coordination_number": 3.88, "oxygen_bond_angstrom": 1.784, "share_of_its_oxygens_on_Si": 0.15, "share_of_its_oxygens_on_Hf": 0.46}, "Pa": {"effective_coordination_number": 5.51, "oxygen_bond_angstrom": 2.172, "share_of_its_oxygens_on_Si": 0.36, "share_of_its_oxygens_on_Hf": 0.27}}, "Si_O_Si_bridges": 43, "oxygens_on_one_Si": 10, "O_O_bonds": 0}, "structure_from_the_learned_potentials": {"cell_angstrom": [10.5, 10.5, 31.0], "elements": "O O O O O O O O O Si O O Si Si O Si Si Si O O O O O O O Si O O O O O Si O O O O O O O O O O Si Si Si O Si O O O Si O O O Si Si O O Si Si Si O Si O Si Si O O Si O Si Si O Hf O O Hf Hf Hf O O Hf Hf O O O O Hf O O O O Hf Hf Hf Hf Hf O O O O Hf Hf O O O Hf O Hf O O O Hf Hf O O Hf O O Hf O Hf O O O Hf Hf O O O O O O Hf O O O O O O O O O O O O O O O O O Mo O Mo O O O Pa O O Mo O O O O O O Mo O O Mo Mo O Pa O", "tags": "0110111011010100010100100010011100100001110011011111110100010000010011112111221212211112112211111122211222221222112122222212122111112212221211111111111111111111111111111111111", "positions_angstrom": [[2.528, 2.356, 8.035], [3.751, 9.525, 9.944], [1.281, 9.748, 9.596], [9.384, 2.866, 5.762], [2.698, 6.126, 13.45], [6.95, 8.892, 17.74], [2.034, 8.332, 15.055], [5.701, 1.542, 8.42], [6.767, 2.227, 10.752], [2.404, 8.609, 9.776], [9.777, 0.232, 6.032], [2.448, 7.67, 11.154], [1.121, 2.605, 8.809], [1.831, 1.007, 13.118], [4.651, 5.591, 5.492], [5.046, 5.304, 8.646], [5.757, 1.38, 6.807], [10.206, 9.751, 9.917], [10.267, 6.33, 7.848], [4.249, 1.651, 10.524], [6.161, 8.542, 8.15], [0.676, 4.146, 8.652], [4.871, 10.297, 12.327], [8.3, 8.687, 6.48], [2.06, 7.514, 8.633], [2.782, 2.344, 6.416], [2.418, 0.202, 11.846], [6.246, 7.569, 5.707], [6.214, 5.723, 7.615], [9.706, 0.53, 10.735], [10.068, 8.514, 10.99], [9.351, 8.338, 12.434], [2.756, 3.814, 5.728], [6.211, 10.37, 6.333], [7.327, 7.99, 14.772], [10.495, 1.789, 7.967], [9.468, 9.701, 8.486], [2.093, 6.323, 6.323], [4.251, 1.66, 6.194], [6.19, 8.643, 10.858], [1.4, 2.471, 10.411], [7.249, 6.62, 9.801], [6.706, 8.83, 6.653], [8.045, 3.649, 6.348], [3.864, 0.199, 11.116], [2.624, 0.557, 14.449], [3.29, 5.213, 6.311], [0.439, 4.401, 12.286], [0.24, 0.691, 13.19], [4.761, 6.686, 9.513], [0.573, 7.613, 15.094], [5.337, 3.988, 9.537], [9.213, 3.182, 10.008], [8.302, 7.114, 12.152], [1.117, 7.121, 7.362], [8.13, 3.058, 11.118], [1.428, 1.684, 5.767], [7.371, 4.934, 5.52], [9.78, 4.975, 8.614], [1.642, 3.492, 11.637], [6.162, 5.963, 6.009], [6.855, 2.518, 6.372], [9.676, 9.382, 6.915], [8.59, 4.231, 7.788], [10.389, 1.69, 6.336], [6.093, 7.709, 9.548], [3.717, 4.89, 7.841], [0.492, 8.458, 6.67], [8.205, 5.962, 10.927], [9.542, 5.72, 10.081], [5.51, 2.38, 9.784], [9.374, 0.727, 12.311], [3.511, 9.04, 25.508], [10.46, 4.22, 20.184], [3.19, 8.662, 17.983], [6.98, 3.632, 18.176], [1.762, 2.639, 25.078], [1.763, 7.888, 25.075], [7.018, 4.644, 20.006], [7.014, 6.599, 25.444], [0.919, 7.164, 19.502], [3.511, 5.224, 23.977], [5.262, 7.887, 25.076], [9.784, 1.453, 17.015], [5.738, 3.221, 20.727], [10.267, 8.047, 13.728], [1.696, 1.913, 19.212], [0.016, 10.474, 23.977], [8.004, 8.477, 20.805], [5.584, 2.95, 15.815], [0.01, 3.79, 25.501], [5.261, 9.354, 23.688], [8.495, 2.293, 18.297], [5.129, 1.462, 21.426], [5.185, 6.809, 21.388], [1.762, 6.512, 21.319], [3.766, 4.081, 20.099], [10.234, 3.434, 18.344], [0.013, 6.6, 25.444], [3.514, 1.35, 25.45], [1.763, 4.103, 23.686], [1.058, 8.745, 18.165], [3.727, 9.339, 19.864], [8.765, 9.358, 23.684], [1.764, 1.377, 23.496], [8.766, 6.629, 23.49], [8.762, 2.637, 25.07], [0.013, 9.041, 25.502], [6.973, 9.864, 19.498], [7.01, 3.788, 25.497], [5.259, 1.375, 23.49], [7.014, 1.348, 25.441], [8.969, 1.452, 21.451], [1.713, 1.084, 21.161], [5.262, 6.626, 23.492], [8.491, 3.22, 20.357], [5.261, 2.638, 25.071], [8.762, 4.106, 23.683], [8.768, 1.378, 23.488], [0.012, 5.223, 23.976], [1.765, 6.625, 23.492], [7.013, 10.472, 23.975], [10.462, 0.182, 21.845], [3.512, 3.791, 25.503], [0.169, 5.333, 21.856], [7.011, 5.223, 23.975], [3.512, 10.473, 23.981], [6.013, 10.281, 15.188], [1.788, 9.94, 19.875], [5.608, 8.449, 20.255], [3.313, 2.51, 21.248], [9.65, 8.865, 18.993], [1.765, 9.352, 23.684], [8.764, 7.89, 25.072], [5.174, 0.382, 19.673], [3.512, 6.598, 25.447], [0.013, 1.349, 25.447], [5.26, 4.105, 23.681], [3.549, 0.061, 21.757], [7.013, 9.039, 25.501], [7.012, 0.531, 21.708], [4.269, 3.255, 18.331], [8.904, 5.884, 19.848], [0.048, 7.927, 21.676], [8.781, 10.128, 15.736], [3.322, 7.823, 21.117], [6.88, 1.089, 17.702], [4.271, 0.838, 16.999], [8.655, 5.102, 14.047], [0.636, 5.975, 15.037], [1.92, 2.801, 16.516], [3.321, 6.234, 11.916], [7.653, 4.587, 11.58], [7.319, 9.344, 15.965], [5.196, 5.612, 19.728], [3.592, 5.415, 21.82], [2.826, 4.592, 11.2], [5.977, 8.646, 12.991], [1.521, 0.045, 17.131], [2.14, 2.586, 12.88], [10.266, 4.635, 14.063], [4.55, 8.327, 14.409], [0.079, 8.007, 16.576], [6.825, 5.604, 21.782], [1.909, 4.836, 19.952], [8.551, 9.79, 12.702], [5.019, 6.546, 12.245], [1.01, 1.822, 17.523], [0.233, 2.588, 21.292], [8.584, 0.709, 19.607], [9.489, 7.644, 20.322], [5.393, 2.24, 17.308], [10.308, 3.185, 14.913], [3.458, 9.682, 15.764], [8.618, 2.135, 12.454]]}, "structure_after_r2SCAN": {"cell_angstrom": [10.5, 10.5, 31.0], "elements": "O O O O O O O O O Si O O Si Si O Si Si Si O O O O O O O Si O O O O O Si O O O O O O O O O O Si Si Si O Si O O O Si O O O Si Si O O Si Si Si O Si O Si Si O O Si O Si Si O Hf O O Hf Hf Hf O O Hf Hf O O O O Hf O O O O Hf Hf Hf Hf Hf O O O O Hf Hf O O O Hf O Hf O O O Hf Hf O O Hf O O Hf O Hf O O O Hf Hf O O O O O O Hf O O O O O O O O O O O O O O O O O Mo O Mo O O O Pa O O Mo O O O O O O Mo O O Mo Mo O Pa O", "tags": "0110111011010100010100100010011100100001110011011111110100010000010011112111221212211112112211111122211222221222112122222212122111112212221211111111111111111111111111111111111", "positions_angstrom": [[2.528, 2.356, 8.035], [3.781, 9.525, 9.836], [1.312, 9.805, 9.495], [9.384, 2.866, 5.762], [2.489, 6.361, 13.521], [7.181, 9.26, 17.409], [1.84, 8.173, 15.602], [5.701, 1.542, 8.42], [6.755, 2.209, 10.748], [2.408, 8.645, 9.715], [9.777, 0.232, 6.032], [2.411, 7.756, 11.129], [1.121, 2.605, 8.809], [1.841, 0.929, 13.005], [4.651, 5.591, 5.492], [5.046, 5.304, 8.646], [5.757, 1.38, 6.807], [10.251, 9.78, 9.873], [10.267, 6.33, 7.848], [4.24, 1.663, 10.502], [6.161, 8.542, 8.15], [0.676, 4.146, 8.652], [4.86, 10.221, 12.217], [8.3, 8.687, 6.48], [2.06, 7.514, 8.633], [2.782, 2.344, 6.416], [2.404, 0.168, 11.704], [6.246, 7.569, 5.707], [6.214, 5.723, 7.615], [9.736, 0.544, 10.697], [10.148, 8.52, 10.925], [9.412, 8.325, 12.346], [2.756, 3.814, 5.728], [6.211, 10.37, 6.333], [7.437, 8.149, 14.668], [10.495, 1.789, 7.967], [9.468, 9.701, 8.486], [2.093, 6.323, 6.323], [4.251, 1.66, 6.194], [6.222, 8.596, 10.843], [1.384, 2.508, 10.432], [7.301, 6.61, 9.76], [6.706, 8.83, 6.653], [8.045, 3.649, 6.348], [3.869, 0.186, 11.013], [2.595, 0.29, 14.278], [3.29, 5.213, 6.311], [0.312, 4.181, 12.532], [0.244, 0.698, 13.122], [4.782, 6.68, 9.517], [0.368, 7.576, 15.112], [5.333, 3.997, 9.55], [9.212, 3.161, 10.014], [8.348, 7.112, 12.107], [1.117, 7.121, 7.362], [8.116, 3.046, 11.098], [1.428, 1.684, 5.767], [7.371, 4.934, 5.52], [9.78, 4.975, 8.614], [1.571, 3.461, 11.723], [6.162, 5.963, 6.009], [6.855, 2.518, 6.372], [9.676, 9.382, 6.915], [8.59, 4.231, 7.788], [10.389, 1.69, 6.336], [6.118, 7.677, 9.518], [3.717, 4.89, 7.841], [0.492, 8.458, 6.67], [8.232, 5.941, 10.896], [9.596, 5.706, 10.105], [5.507, 2.389, 9.773], [9.372, 0.723, 12.258], [3.611, 9.001, 25.016], [10.533, 4.266, 19.634], [3.331, 8.674, 17.682], [7.115, 3.653, 17.604], [1.862, 2.6, 24.586], [1.863, 7.849, 24.583], [7.106, 4.608, 19.465], [7.114, 6.56, 24.952], [1.021, 7.195, 19.018], [3.611, 5.185, 23.485], [5.362, 7.848, 24.584], [10.112, 1.044, 16.997], [5.885, 3.141, 20.177], [10.384, 8.035, 13.612], [2.116, 2.095, 18.784], [0.116, 10.436, 23.485], [8.076, 8.244, 20.564], [5.516, 3.23, 15.134], [0.11, 3.751, 25.009], [5.361, 9.316, 23.196], [8.659, 2.25, 17.675], [5.261, 1.437, 20.938], [5.256, 6.676, 20.907], [1.892, 6.47, 20.834], [3.818, 3.973, 19.536], [10.448, 3.356, 17.825], [0.113, 6.561, 24.952], [3.614, 1.311, 24.958], [1.863, 4.064, 23.194], [1.059, 8.774, 17.7], [3.825, 9.319, 19.52], [8.864, 9.319, 23.192], [1.864, 1.338, 23.004], [8.866, 6.59, 22.998], [8.862, 2.598, 24.579], [0.113, 9.003, 25.01], [7.137, 9.695, 19.352], [7.109, 3.749, 25.005], [5.359, 1.336, 22.998], [7.113, 1.309, 24.949], [9.068, 1.486, 20.941], [1.83, 1.117, 20.712], [5.362, 6.587, 23.0], [8.626, 3.253, 19.807], [5.36, 2.599, 24.579], [8.862, 4.068, 23.191], [8.868, 1.34, 22.996], [0.112, 5.184, 23.484], [1.865, 6.586, 23.0], [7.112, 10.433, 23.483], [10.535, 0.211, 21.343], [3.612, 3.752, 25.012], [0.265, 5.3, 21.344], [7.111, 5.185, 23.484], [3.612, 10.434, 23.489], [6.186, 10.325, 14.59], [1.878, 10.014, 19.435], [5.678, 8.31, 19.801], [3.483, 2.499, 20.851], [9.728, 8.964, 18.811], [1.865, 9.313, 23.192], [8.864, 7.851, 24.58], [5.354, 0.28, 19.264], [3.612, 6.56, 24.956], [0.113, 1.31, 24.956], [5.36, 4.066, 23.189], [3.653, 0.052, 21.306], [7.113, 9.001, 25.009], [7.136, 0.396, 21.287], [4.456, 3.337, 17.744], [9.035, 5.866, 19.308], [0.253, 7.906, 21.277], [8.996, 10.375, 15.124], [3.414, 7.794, 20.739], [7.186, 1.36, 16.603], [4.589, 0.95, 16.458], [8.448, 5.153, 13.993], [0.36, 5.924, 15.117], [1.989, 2.765, 15.991], [3.176, 6.336, 12.003], [7.64, 4.586, 11.554], [7.543, 9.698, 15.623], [5.254, 5.524, 19.235], [3.671, 5.334, 21.328], [2.658, 4.676, 11.353], [6.05, 8.683, 12.929], [1.885, 0.099, 16.844], [2.206, 2.504, 12.879], [9.984, 4.533, 14.223], [4.467, 8.348, 14.302], [-0.43, 8.13, 16.414], [6.919, 5.512, 21.276], [2.009, 4.86, 19.425], [8.57, 9.753, 12.593], [4.886, 6.649, 12.278], [1.258, 1.856, 17.183], [0.341, 2.58, 20.704], [8.45, 0.811, 19.123], [9.636, 7.6, 19.975], [5.596, 2.46, 16.604], [9.714, 3.221, 15.301], [3.578, 9.619, 15.652], [8.584, 2.108, 12.448]]}, "run_times": ["melt and quench of 2 cells with the learned potential PET-MAD, 64 runs (175 atoms): 2,319 to 5,600 s each on 4 vCPUs (AMD EPYC, Intel Xeon).", "r²SCAN relaxation, 127 runs (175 atoms): 278 to 2,631 s each on 16 vCPUs (AMD EPYC, Intel Xeon).", "HSE06 single point, 4 runs (175 atoms): 526 to 1,227 s each on 16 vCPUs (AMD EPYC, Intel Xeon)."]}